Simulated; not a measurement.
{"formula": "C12H12BN8Tl", "space_group": "P-1", "property": "surface energy and band edges", "of": {"face": "(1 0 0)", "termination": "Tl, with H at 0.71 Å beneath it as cut"}, "method": {"name": "r²SCAN+rVV10 on a slab, with HSE06 for the band edges that are marked so", "program": "dft", "known_error": "In our tests on ten faces, ionisation energies were on average 0.4 eV off in HSE06 and 0.8 in r²SCAN, and up to 1.1 and 1.7 too low (MgO), and seven faces' affinities 0.3 and 0.4 eV off on average, and up to 0.9 and 1.2; the surface energy is untested."}, "notes": ["Layers, chains or molecules can stay where the learned potential left them, with forces under the limit, so the outer atoms' moves are unsure.", "The cut isn't flat, but goes round some atoms.", "The cut breaks 2.3 Tl–N (2.79 Å) bonds per nm², for the two new faces together.", "The slab is bare and stoichiometric. A learned potential (PET-OMat) chose its cut and starting positions, from which r²SCAN+rVV10 relaxed it, with its middle held. A reconstruction may have been missed.", "The remaining notes are on the crystal's structure and ground state.", "The gap in r²SCAN+rVV10 is typically 20 to 30% too narrow, by our tests.", "With spin–orbit coupling a gap in r²SCAN+rVV10 is usually too narrow, so it needn't be nearer the real one than the gap without."], "caution": "Some of these results are doubtful; see the notes after them.", "structure": {"cell": {"a": 8.27, "b": 8.737, "c": 10.159, "alpha": 92.44, "beta": 100.66, "gamma": 104.99}, "sites": [["Tl", "2i", 0.0367, 0.3221, 0.1241], ["B", "2i", 0.3998, 0.2877, 0.7227], ["C", "2i", 0.1597, 0.6939, 0.3157], ["C", "2i", 0.1997, 0.0326, 0.7872], ["C", "2i", 0.2026, 0.3025, 0.4944], ["C", "2i", 0.2003, 0.0903, 0.3792], ["C", "2i", 0.2511, 0.4855, 0.8076], ["C", "2i", 0.2511, 0.0727, 1.0027], ["C", "2i", 0.3045, 0.0956, 0.5017], ["C", "2i", 0.3035, 0.7464, 0.1608], ["C", "2i", 0.3195, 0.6789, 0.3661], ["C", "2i", 0.3502, 0.2024, 0.9572], ["C", "2i", 0.3834, 0.7071, 0.7459], ["C", "2i", 0.4676, 0.5975, 0.7178], ["N", "2i", 0.1371, 0.2214, 0.3753], ["N", "2i", 0.1569, 0.967, 0.8949], ["N", "2i", 0.1503, 0.7368, 0.1864], ["N", "2i", 0.2476, 0.6356, 0.8025], ["N", "2i", 0.3056, 0.2319, 0.5759], ["N", "2i", 0.3168, 0.1761, 0.8189], ["N", "2i", 0.3824, 0.4554, 0.7581], ["N", "2i", 0.4121, 0.7129, 0.2664], ["H", "2i", 0.0535, 0.6806, 0.366], ["H", "2i", 0.1475, 0.9797, 0.6853], ["H", "2i", 0.1594, 0.3948, 0.8449], ["H", "2i", 0.1649, -0.0004, 0.2958], ["H", "2i", 0.1806, 0.4139, 0.5252], ["H", "2i", 0.2421, 0.0485, 0.1045], ["H", "2i", 0.3411, 0.7786, 0.0673], ["H", "2i", 0.3756, 0.0149, 0.5423], ["H", "2i", 0.3757, 0.6518, 0.4637], ["H", "2i", 0.4146, 0.8325, 0.7323], ["H", "2i", 0.4383, 0.3099, 1.0101], ["H", "2i", 0.42, 0.3915, 0.3246]], "relaxed_in": "r²SCAN+rVV10", "starting_structure": "a measured one from the Crystallography Open Database", "slab": {"atoms": 204, "thickness_A": 23.5, "surface_cell": {"a": 8.74, "b": 10.16, "gamma": 92.4}}}, "values": {"surface_energy_J_per_m2": 0.17, "ionisation_energy_eV": 5.76, "electron_affinity_eV": 1.32, "ionisation_energy_hse06_eV": 6.11, "electron_affinity_hse06_eV": 0.91, "gap_at_face_eV": 4.44, "tensile_surface_stress_averaged_over_directions_N_per_m": 0.1, "outer_atoms_move_out_from_slab_middle_A": {"Tl": -0.06}}, "ground_state": {"method": "r²SCAN+rVV10", "program": "dft", "energy_above_hull_meV_per_atom": 178, "magnetic_order": "none"}, "notes_on_the_results": {"notes": ["Relaxing moves H atoms by up to 1.1 Å, so the values are of a face that has rearranged, and may no longer end as it was cut.", "The values leave out spin–orbit coupling, which takes the crystal's gap from 4.44 to 4.31 eV, and can move both band edges.", "Another cut of this face gives 0.28 J/m²."]}, "run_times": {"this_property": ["The learned potential PET-OMat, first guess at the structure, which DFT may not use (68 atoms): 36 s on 4 vCPUs (Intel Xeon).", "The learned potential PET-OMat, screening and relaxations of candidate slabs, 6 runs: from 11 s (at most 128 atoms) to 34 min (at most 200 atoms, 10 faces) on 16 vCPUs (AMD EPYC), summing to 55 min.", "r²SCAN+rVV10 relaxation in a fixed cell, 8 runs (4 k-points, cell with vacuum): from 47 s (136 atoms, 8 steps) to 2.5 min (204 atoms, 17 steps) on 16 vCPUs, summing to 13 min.", "r²SCAN+rVV10 single point, 15 runs: from 10 s (68 atoms, 3×3×3 k-mesh) to 53 s (204 atoms, 9 k-points, cell with vacuum) on 16 vCPUs, summing to 6.9 min.", "r²SCAN+rVV10 single point with band energies, 6 runs: from 7 s (68 atoms, 12 k-points, bands at 1 k-point) to 2.0 min (204 atoms, 6 k-points, bands at 17 k-points, cell with vacuum) on 16 vCPUs, summing to 7.4 min.", "HSE06 single point with band energies (68 atoms, 12 k-points, bands at 3 k-points): 27 s on 32 vCPUs (AMD EPYC).", "HSE06 single point, 4 runs (136 atoms, 4 k-points, cell with vacuum): 1.9 to 3.0 min each on 16 vCPUs, summing to 10 min.", "Together these used 25 vCPU-hours.", "These runs were for 4 cuts of its faces together."]}}